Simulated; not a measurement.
{"formula": "NbVPd2", "space_group": "P4/mmm", "property": "altermagnetism and spin splitting", "method": {"name": "r²SCAN", "program": "dft", "known_error": "Its classing of a given order agreed with a second analysis for all 137 antiferromagnets in our tests, so it is as sure as the calculated order and structure."}, "notes": ["In the calculated order, spins are opposed in half of the V–V pairs at 2.78 Å and in all at 3.93 Å. The real crystal's pattern can be another."], "caution": "The crystal's structure or ground state is in some doubt; see the notes after the results.", "structure": {"cell": {"a": 2.776, "c": 7.931}, "sites": [["Nb", "1a", 0, 0, 0], ["V", "1b", 0, 0, 0.5], ["Pd", "2h", 0.5, 0.5, 0.2616]], "relaxed_in": "r²SCAN", "starting_structure": "a calculated one from the Alexandria database"}, "values": {"is_altermagnet": false, "largest_spin_moment_within_a_sphere_μB": 1.72}, "ground_state": {"method": "r²SCAN", "program": "dft", "energy_above_hull_meV_per_atom": 83, "magnetic_order": "antiferromagnetic"}, "notes_on_the_results": {"notes": ["It isn't an altermagnet, since a translation takes one spin's atoms to the other's, which makes the two spins' bands the same at every k-point. None of the orders that were searched is one.", "The remaining notes are on the crystal's structure and ground state.", "Only some starts reach its moments, and DFT often gives such a metal moments that the real one lacks, so this one's may not be real.", "In its magnetic order, a distortion strains the crystal by up to 0.4%, which is averaged out in the structure that is given."]}}